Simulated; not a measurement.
{"material": "amorphous SiO₂/largely crystalline HfO₂ with an oxide layer of 75% In and 25% Ti", "family": "dipole layers between amorphous silica and largely crystalline hafnia", "design": {"dopant": "In", "codopant": "Ti", "share": 25}, "added_cations_1e14_per_cm2": {"In": 5.44, "Ti": 1.81}, "method": "Learned potentials made this structure. NEP89 quenched the two films, and PET-MAD relaxed them, and then, with every mass set to 25 u, melted the middle of the stack at 5000 K, held it at 3200 K for 4.5 ps, cooled it to 1400 K in 9 ps and then to 100 K, and relaxed it. r²SCAN at 500 eV (PAW, Γ point, dipole correction) then relaxed it for up to 12 steps, towards 0.12 eV/Å. Atoms tagged 0 stayed where the potentials put them, and those tagged 2 moved as one body. The undoped stacks' and crystalline oxides' values were calculated beforehand in the DFT code, with the same PAW files. A threshold shift is the vacuum step of a blank, which is the same stack with a layer of HfO₂, less this stack's.", "check_against_measurements": "This method missed its check: for six elements, differences between mean shifts were 0.32 V off, where 0.25 was allowed and predicting no change gives 0.44. That supports a large change's direction, and not its size. The other quantities are unchecked. No measured shift was compared for In. Measured with Ti alone, in other stacks: about +0.25 V for 1 nm of its oxide (Maeng et al., Applied Physics Letters 96, 082905, 2010).", "limits": "There is no silicon channel, gate metal or fixed charge, and the layer was put at the interface by hand. The potentials have no explicit long-range electrostatics. PET-MAD's energies favour large dipoles more than r²SCAN's do, so it probably exaggerates differences between layers. The slab's free faces can set its gap. The melt's height is fixed by an assumed volume for each oxide, which the added thickness mostly repeats.", "note": "This is one small glass. Its step scatters from glass to glass by 0.6 to 1.2 V, depending on the layer, so only the mean of many is a prediction. A state's shares are as the DFT code divides it among the atoms, and another division would give other shares.", "zero_of_the_shifts": "The blank only adds HfO₂ to HfO₂, which should shift nothing, yet its vacuum step lies 0.26 ± 0.05 V from that of the stack with no layer, for an unknown cause. So the zero of these shifts is unsure by about that much, and those from the blank were mostly more negative than the measured ones. This layer's mean shift is negative from the blank and positive from the stack with no layer, so the calculation doesn't show which way it moves a threshold.", "threshold_shift_of_all_cells_V": {"mean": -0.043, "standard_error": 0.065, "cells": 127, "mean_from_the_stack_with_no_layer": 0.22}, "r2SCAN": {"vacuum_step_hafnia_less_silica_eV": -2.589, "slab_gap_eV": 2.797, "highest_filled_state_shares": {"O": 0.96, "Si": 0.03, "Hf": 0.0, "In": 0.01, "Ti": 0.0}, "lowest_empty_state_shares": {"O": 0.23, "Si": 0.02, "Hf": 0.01, "In": 0.03, "Ti": 0.72}, "threshold_shift_V": 0.586, "largest_force_left_eV_per_angstrom": 0.108, "dopants": {"In": {"effective_coordination_number": 5.17, "oxygen_bond_angstrom": 2.16, "share_of_its_oxygens_on_Si": 0.63, "share_of_its_oxygens_on_Hf": 0.48}, "Ti": {"effective_coordination_number": 3.56, "oxygen_bond_angstrom": 1.821, "share_of_its_oxygens_on_Si": 0.88, "share_of_its_oxygens_on_Hf": 0.0}}, "Si_O_Si_bridges": 35, "oxygens_on_one_Si": 26, "O_O_bonds": 0}, "structure_from_the_learned_potentials": {"cell_angstrom": [10.5, 10.5, 30.0], "elements": "O O Si O Si Si Si O O O O Si O O O O O O O Si O Si O Si O Si Si O O Si O Si O O O O O Si O O Si O Si Si O O Si O O O O Si Si O O O Si O Si O O O O O O O O Si O Si Si O Hf O O Hf O Hf O O Hf O Hf O O O O O Hf Hf O O Hf O O O O Hf O O Hf O O O O O O O Hf Hf O O O O Hf O Hf O Hf Hf O O Hf Hf Hf O O Hf O O Hf O Hf O O O O Hf O Hf O O O O In In Ti In O O O O O O O O In O O O In In O O Ti", "tags": "011100011011011010010101011011011011110001000101111110110001100010011101221111111222212112211211212112111122122121222221122211212222211122112121111111111111111111111", "positions_angstrom": [[1.367, 3.552, 9.419], [1.903, 5.53, 11.176], [7.043, 4.626, 9.945], [3.806, 2.418, 14.344], [2.68, 0.043, 7.624], [1.785, 3.06, 7.922], [7.221, 2.867, 6.307], [3.608, 10.161, 15.843], [8.83, 9.178, 11.29], [1.906, 1.447, 7.856], [6.27, 8.896, 11.635], [4.816, 8.76, 12.271], [5.672, 4.278, 9.011], [1.4, 7.23, 17.667], [8.134, 7.562, 16.649], [3.459, 10.0, 8.97], [1.673, 4.48, 16.843], [0.466, 3.497, 6.997], [2.461, 7.602, 8.949], [9.778, 3.41, 13.377], [6.526, 1.433, 5.906], [1.587, 5.508, 15.533], [8.234, 2.994, 7.66], [7.395, 9.822, 10.961], [9.153, 5.465, 6.93], [6.686, 4.3, 16.407], [6.588, 1.265, 16.44], [6.089, 9.77, 7.14], [9.664, 1.061, 10.591], [2.055, 0.236, 15.941], [8.081, 5.749, 9.248], [10.178, 10.013, 10.918], [0.211, 3.63, 12.015], [5.876, 3.805, 6.52], [6.101, 0.514, 15.055], [9.042, 4.82, 13.703], [6.481, 5.312, 11.261], [1.518, 3.968, 11.069], [10.291, 7.312, 8.243], [7.688, 7.738, 7.718], [4.943, 3.433, 7.831], [1.85, 8.078, 13.484], [8.811, 6.591, 8.051], [9.366, 3.856, 6.777], [3.839, 0.305, 6.476], [3.724, 8.37, 11.111], [5.399, 0.698, 6.872], [4.258, 4.872, 13.209], [0.071, 6.146, 15.515], [8.69, 2.368, 12.766], [4.734, 7.463, 13.218], [6.777, 7.771, 17.522], [8.399, 1.967, 11.219], [5.242, 8.067, 8.93], [7.886, 3.248, 10.358], [10.315, 2.848, 14.814], [3.756, 8.474, 9.501], [8.5, 3.417, 5.388], [6.584, 8.789, 8.308], [4.375, 10.158, 12.957], [10.036, 6.425, 19.017], [1.533, 9.385, 7.327], [3.312, 3.668, 7.621], [7.314, 9.8, 9.356], [1.962, 1.766, 16.491], [0.505, 9.265, 9.72], [5.182, 1.82, 8.063], [0.824, 9.279, 13.725], [7.195, 0.865, 11.387], [3.204, 3.669, 13.428], [1.046, 8.33, 8.506], [0.503, 9.972, 12.29], [8.422, 9.691, 23.078], [4.924, 0.626, 24.605], [6.655, 3.952, 19.234], [3.239, 7.965, 20.462], [6.73, 5.291, 15.121], [4.978, 5.234, 19.27], [3.4, 9.207, 18.821], [4.793, 1.678, 20.752], [10.272, 2.791, 20.435], [10.169, 5.559, 22.796], [1.417, 4.44, 23.082], [3.172, 0.303, 22.793], [3.17, 5.55, 22.787], [8.417, 9.385, 20.879], [10.172, 0.308, 22.785], [8.566, 4.126, 20.904], [1.424, 5.559, 18.889], [6.672, 7.026, 24.178], [1.42, 0.625, 24.606], [6.925, 8.98, 18.665], [4.775, 0.284, 19.264], [1.417, 3.067, 24.556], [7.818, 7.127, 13.736], [1.356, 1.605, 20.714], [4.916, 3.068, 24.56], [8.42, 5.227, 19.166], [3.169, 3.024, 22.6], [6.682, 6.519, 18.673], [6.738, 2.547, 20.606], [8.419, 5.878, 24.612], [5.202, 1.349, 17.362], [1.402, 4.195, 20.863], [5.006, 6.845, 20.647], [1.422, 9.319, 20.829], [10.17, 8.281, 22.599], [6.67, 8.28, 22.595], [6.731, 7.998, 20.527], [10.171, 7.029, 24.184], [4.921, 5.877, 24.601], [4.96, 9.419, 20.881], [10.172, 3.032, 22.598], [8.627, 1.606, 20.551], [3.172, 7.023, 24.175], [3.171, 8.276, 22.591], [10.172, 1.775, 24.18], [6.672, 0.307, 22.788], [6.672, 1.773, 24.183], [3.04, 2.775, 20.548], [10.232, 1.396, 18.498], [8.422, 0.625, 24.606], [1.421, 9.69, 23.077], [3.171, 1.773, 24.184], [10.146, 7.932, 20.451], [3.471, 6.586, 18.675], [8.42, 8.32, 24.551], [3.257, 7.941, 17.053], [4.92, 8.318, 24.549], [8.423, 3.067, 24.554], [4.92, 4.435, 23.081], [6.672, 5.554, 22.79], [8.421, 4.442, 23.083], [3.096, 1.399, 18.892], [7.864, 0.598, 17.137], [8.318, 6.808, 20.679], [1.423, 8.319, 24.55], [4.922, 9.689, 23.077], [4.793, 4.193, 20.983], [8.508, 0.158, 19.033], [1.423, 5.878, 24.607], [10.273, 3.985, 18.713], [6.666, 3.028, 22.602], [1.531, 6.844, 20.505], [10.26, 8.155, 16.712], [0.054, 2.87, 16.834], [8.573, 6.126, 14.875], [6.163, 5.885, 13.13], [6.888, 2.77, 15.949], [1.554, 0.111, 14.438], [10.162, 8.882, 14.78], [1.988, 4.563, 14.21], [9.965, 9.148, 18.778], [5.309, 7.882, 16.871], [5.187, 4.421, 17.139], [6.66, 0.879, 19.456], [1.36, 0.073, 19.098], [8.079, 4.73, 17.159], [1.457, 9.699, 17.031], [2.805, 6.595, 15.621], [2.824, 6.522, 12.692], [3.618, 2.897, 17.178], [3.203, 4.059, 18.937], [2.672, 3.14, 11.98], [4.441, 0.621, 14.438]]}, "structure_after_r2SCAN": {"cell_angstrom": [10.5, 10.5, 30.0], "elements": "O O Si O Si Si Si O O O O Si O O O O O O O Si O Si O Si O Si Si O O Si O Si O O O O O Si O O Si O Si Si O O Si O O O O Si Si O O O Si O Si O O O O O O O O Si O Si Si O Hf O O Hf O Hf O O Hf O Hf O O O O O Hf Hf O O Hf O O O O Hf O O Hf O O O O O O O Hf Hf O O O O Hf O Hf O Hf Hf O O Hf Hf Hf O O Hf O O Hf O Hf O O O O Hf O Hf O O O O In In Ti In O O O O O O O O In O O O In In O O Ti", "tags": "011100011011011010010101011011011011110001000101111110110001100010011101221111111222212112211211212112111122122121222221122211212222211122112121111111111111111111111", "positions_angstrom": [[1.367, 3.552, 9.419], [1.98, 5.554, 11.158], [7.027, 4.652, 9.917], [4.111, 2.593, 14.236], [2.68, 0.043, 7.624], [1.785, 3.06, 7.922], [7.221, 2.867, 6.307], [3.947, 10.339, 15.496], [8.879, 9.254, 11.301], [1.906, 1.447, 7.856], [6.343, 8.856, 11.6], [4.881, 8.844, 12.218], [5.672, 4.278, 9.011], [1.742, 7.312, 17.368], [8.426, 7.584, 16.283], [3.459, 10.0, 8.97], [1.832, 4.603, 16.599], [0.466, 3.497, 6.997], [2.461, 7.602, 8.949], [9.897, 3.355, 13.229], [6.526, 1.433, 5.906], [1.765, 5.572, 15.274], [8.234, 2.994, 7.66], [7.431, 9.841, 10.95], [9.153, 5.465, 6.93], [7.026, 4.341, 16.052], [6.992, 1.333, 16.011], [6.089, 9.77, 7.14], [9.586, 1.102, 10.413], [2.376, 0.352, 15.63], [8.081, 5.749, 9.248], [10.177, 10.112, 10.823], [0.349, 3.551, 11.915], [5.876, 3.805, 6.52], [6.484, 0.534, 14.658], [9.253, 4.798, 13.585], [6.448, 5.362, 11.208], [1.633, 3.987, 11.014], [10.291, 7.312, 8.243], [7.688, 7.738, 7.718], [4.943, 3.433, 7.831], [1.92, 8.256, 13.251], [8.811, 6.591, 8.051], [9.366, 3.856, 6.777], [3.839, 0.305, 6.476], [3.78, 8.348, 11.107], [5.399, 0.698, 6.872], [4.373, 5.03, 13.092], [0.303, 6.299, 15.204], [8.743, 2.377, 12.652], [4.808, 7.652, 13.285], [7.063, 7.784, 17.131], [8.366, 1.984, 11.129], [5.242, 8.067, 8.93], [7.839, 3.274, 10.322], [10.459, 2.712, 14.606], [3.756, 8.474, 9.501], [8.5, 3.417, 5.388], [6.584, 8.789, 8.308], [4.485, 10.34, 12.69], [10.402, 6.42, 18.647], [1.533, 9.385, 7.327], [3.312, 3.668, 7.621], [7.314, 9.8, 9.356], [2.253, 1.859, 16.234], [0.505, 9.265, 9.72], [5.182, 1.82, 8.063], [0.956, 9.498, 13.513], [7.171, 0.879, 11.368], [3.389, 3.772, 13.268], [1.046, 8.33, 8.506], [0.564, 10.249, 12.14], [8.788, 9.708, 22.671], [5.29, 0.644, 24.198], [7.015, 3.975, 18.87], [3.606, 7.964, 20.064], [6.969, 5.463, 14.895], [5.323, 5.243, 18.869], [3.795, 9.202, 18.432], [5.182, 1.683, 20.348], [10.626, 2.776, 20.08], [10.535, 5.576, 22.389], [1.784, 4.457, 22.675], [3.538, 0.32, 22.386], [3.536, 5.567, 22.38], [8.757, 9.403, 20.479], [10.538, 0.325, 22.378], [8.913, 4.133, 20.537], [1.773, 5.55, 18.556], [7.038, 7.043, 23.771], [1.786, 0.642, 24.199], [7.203, 9.021, 18.253], [5.184, 0.281, 18.856], [1.783, 3.084, 24.149], [8.073, 7.204, 13.397], [1.744, 1.63, 20.336], [5.283, 3.086, 24.153], [8.77, 5.233, 18.797], [3.536, 3.042, 22.193], [7.012, 6.539, 18.278], [7.111, 2.56, 20.218], [8.785, 5.896, 24.205], [5.616, 1.387, 16.952], [1.774, 4.224, 20.446], [5.365, 6.86, 20.254], [1.77, 9.347, 20.43], [10.536, 8.299, 22.192], [7.037, 8.297, 22.188], [7.078, 8.021, 20.122], [10.538, 7.046, 23.777], [5.287, 5.894, 24.194], [5.334, 9.438, 20.49], [10.538, 3.049, 22.191], [8.984, 1.603, 20.199], [3.538, 7.041, 23.768], [3.537, 8.293, 22.184], [10.538, 1.792, 23.773], [7.039, 0.324, 22.381], [7.038, 1.79, 23.776], [3.433, 2.773, 20.138], [10.599, 1.378, 18.19], [8.788, 0.642, 24.199], [1.787, 9.707, 22.67], [3.537, 1.79, 23.777], [10.505, 7.937, 20.053], [3.794, 6.573, 18.3], [8.786, 8.338, 24.144], [3.545, 7.968, 16.679], [5.286, 8.335, 24.142], [8.789, 3.084, 24.146], [5.286, 4.453, 22.674], [7.038, 5.572, 22.383], [8.787, 4.459, 22.676], [3.501, 1.37, 18.508], [8.279, 0.727, 16.741], [8.664, 6.826, 20.274], [1.789, 8.336, 24.143], [5.288, 9.707, 22.67], [5.126, 4.209, 20.58], [8.871, 0.19, 18.644], [1.789, 5.895, 24.2], [10.54, 3.966, 18.395], [7.032, 3.045, 22.195], [1.887, 6.88, 20.157], [10.572, 8.211, 16.4], [0.313, 2.883, 16.554], [8.821, 6.246, 14.576], [6.259, 6.108, 13.012], [7.194, 2.846, 15.477], [1.811, 0.27, 14.163], [10.319, 9.139, 14.602], [2.102, 4.523, 14.04], [10.273, 9.141, 18.39], [5.598, 7.885, 16.484], [5.546, 4.424, 16.805], [7.044, 0.929, 19.033], [1.759, 0.098, 18.726], [8.433, 4.708, 16.798], [1.85, 9.747, 16.692], [3.004, 6.634, 15.234], [2.91, 6.632, 12.621], [4.022, 2.889, 16.742], [3.573, 4.028, 18.506], [2.862, 3.18, 11.853], [4.803, 0.792, 14.141]]}, "run_times": ["melt and quench of 2 cells with the learned potential PET-MAD, 64 runs (165 atoms): 2,012 to 5,506 s each on 4 vCPUs (AMD EPYC, Intel Xeon).", "r²SCAN relaxation, 127 runs (165 atoms): 102 to 1,129 s each on 16 vCPUs (AMD EPYC, Intel Xeon).", "HSE06 single point, 4 runs (165 atoms): 474 to 1,427 s each on 16 vCPUs (AMD EPYC, Intel Xeon)."]}